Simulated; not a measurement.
{"formula": "RbBa2PuO6", "space_group": "P2_1/c", "property": "electric field gradients and quadrupole couplings", "method": {"name": "r²SCAN+U (U = 1 eV on Pu)", "program": "dft", "known_error": "In our tests on 74 crystals, none a known magnet or with a U, 83 quadrupole couplings lay typically 10% from the measured ones, but small ones can be far off, and in four salts with nearly degenerate d orbitals Fe's Mössbauer splittings were mostly 1.6 to 3 times too large."}, "notes": ["The gradients are for atoms at rest. Vzz is the tensor's principal value of largest size. A coupling is the size of eQVzz/h, for the isotope's tabulated quadrupole moment Q (Stone, IAEA, INDC(NDS)-0833, 2021). A site's number counts its element's sites in the structure's order.", "Spin–orbit coupling is left out, which can move the gradients at and beside Pu. In our tests it moved some heavy elements' by next to nothing, and Bi's in Bi₂Se₃ by over half.", "The gradients are those of the magnetic state, whose order, uneven filling of the orbitals or slight distortion can give a site a gradient or an asymmetry that the structure's symmetry forbids. Where it makes a site's atoms differ, the largest is given. An NQR line leaves out the hyperfine field of that order, which would split it.", "The remaining notes are on the crystal's structure and ground state.", "With spin–orbit coupling a gap in r²SCAN+U is usually too narrow, so it needn't be nearer the real one than the gap without.", "r²SCAN+U can choose the wrong magnetic order, or give one to a crystal that really has none."], "caution": "Some of these results are doubtful; see the notes after them.", "structure": {"cell": {"a": 6.255, "b": 6.625, "c": 10.82, "beta": 124.27}, "sites": [["Rb", "2a", 0, 0, 0], ["Ba", "4e", 0.2255, 0.0464, 0.7405], ["Pu", "2d", 0.5, 0, 0.5], ["O", "4e", 0.2018, 0.1612, 0.4637], ["O", "4e", 0.2577, 0.74, 0.91], ["O", "4e", 0.4159, 0.0789, 0.2981]], "relaxed_in": "r²SCAN+U (U = 1 eV on Pu)", "starting_structure": "a calculated one from the Alexandria database"}, "values": {"sites": {"Rb": {"Vzz_1e21_V_per_m2": -4.7, "asymmetry": 0.33, "Vzz_axis": "at 27° to its shortest bond (to O)", "isotope": "87Rb", "quadrupole_coupling_size_MHz": 15.2, "highest_NQR_line_MHz": 7.71}, "Ba": {"Vzz_1e21_V_per_m2": 10.2, "asymmetry": 0.87, "isotope": "137Ba", "quadrupole_coupling_size_MHz": 58.0, "highest_NQR_line_MHz": 32.5}, "Pu": {"Vzz_1e21_V_per_m2": null}, "O1": {"Vzz_1e21_V_per_m2": 4.31, "asymmetry": 0.32, "isotope": "17O", "quadrupole_coupling_size_MHz": 2.67, "highest_NQR_line_MHz": 0.785}, "O2": {"Vzz_1e21_V_per_m2": 4.68, "asymmetry": 0.27, "isotope": "17O", "quadrupole_coupling_size_MHz": 2.9, "highest_NQR_line_MHz": 0.856}, "O3": {"Vzz_1e21_V_per_m2": 4.85, "asymmetry": 0.06, "isotope": "17O", "quadrupole_coupling_size_MHz": 3.0, "highest_NQR_line_MHz": 0.9}}}, "ground_state": {"method": "r²SCAN+U", "program": "dft", "energy_above_hull_meV_per_atom": 0, "magnetic_order": "ferromagnetic", "kind_of_order_is_decided_in_this_method": false}, "notes_on_the_results": {"notes": ["In 10²¹ V/m², Vzz comes out as +13.9 (asymmetry 0.81) at Pu. That isn't given as a value, since the f shell may be partly filled, and this calculation can't be relied on for which of its orbitals are filled.", "Where the asymmetry is near 1, Vzz's sign and axis say little.", "The remaining notes are on the crystal's structure and ground state.", "The ground state's moments on plutonium are the spins alone, without the orbital moments that spin–orbit coupling brings. The real moments on plutonium, and their order, may be quite different, or they may vanish.", "The magnetic order is undecided, since the lowest states are too close to rank with confidence.", "The gap depends on the order: in r²SCAN+U and on the same k-points, another state, with opposed spins and no net moment, has a gap that is 0.06 eV wider.", "The electrons with a U may settle in several states, and this is the lowest that a search found in this cell."]}, "run_times": {"this_property": ["r²SCAN+U single point with electric field gradients (20 atoms, 96 k-points, spin-polarised): 61 s on 16 vCPUs (Intel Xeon)."]}}